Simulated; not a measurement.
{"film": "amorphous In–Ga–Zn oxide (In:Ga:Zn = 2:1:2)", "defect": "an oxygen vacancy", "method": "Plane-wave PAW DFT in VASP 6.6.1, with the potentials In_d, Ga_d_GW, Zn, O and H, at 450 eV, in a periodic amorphous cell of about 72 metal atoms, made self-consistent at the one k-point (¼, ¼, ¼). Each run begins with a rough one in PBEsol, which in a charged cell gives a BRMIX warning, as it starts from neutral atoms. Every run is a single point at a structure that r²SCAN relaxed in our DFT code, in a cell that a learned potential had quenched. A defect's structure is a minimum from a search about one site. It needn't be the lowest there, nor its charge the stable one. The cell has one defect for about 100 O, and a uniform background cancels any charge. Its O are matched to the perfect film's by the least movement, which also names any vacant site, and a distance from the defect is from the nearest of that site and its H. r²SCAN and LAK are meta-GGAs, and HSE06 is a screened hybrid. A quadrupole coupling, as NMR sees it, is C_Q = eQV_zz/h, where V_zz is the largest principal value in size of the electric field gradient at the nucleus, with the atoms at rest and no spin. η is that tensor's asymmetry, from 0 to 1, and near 1 the sign of C_Q means little. Q is 2.85783 for ²H, −25.58 for ¹⁷O, 772 for ¹¹⁵In, 107 for ⁷¹Ga and 122 for ⁶⁷Zn, in mb (Pyykkö, Mol. Phys. 116, 1328, 2018), the last good to 8%. The cores are frozen, so their polarisation is left out. The atoms described are any H, any hydroxyl's O, the nearest metal to any H on metal and, where electrons are trapped, the nearby metal or pair of metals whose spheres gain most s electrons in r²SCAN. Beside an H, those must also match the metals that hold the electrons in our DFT code. If that leaves no O or no metal, the most changed one is added, which is that within 4 Å whose 1s level the defect moves most, up or down. In, Ga and Zn count as bonded to O within 2.65, 2.35 and 2.5 Å, and to H within 2.45, 2.2 and 2.25, and H to O within 1.3.", "film's_making": "The film is modelled by 7 cubic, periodic and stoichiometric cells of 161 atoms, with no surface and no hydrogen of their own. A learned potential cooled each from a melt, at 10 K/ps from 1,900 to 700 K, at no pressure. 1 more of this film's cells was dropped for beginning to crystallise. r²SCAN relaxed the cells to zero pressure, though a cube keeps a shear stress of about 1 GPa, and aged them: it put a vacancy (neutral, and +2) or a proton at each O, or a hydride beside each metal atom, relaxed, undid that and relaxed again, and kept any form that was over 0.04 eV lower with no O–O or metal–metal bond. A wider search can still find lower ones. A sputtered or ALD film isn't made so, and its structure may differ.", "known_errors": "Against PySCF's r²SCAN with all electrons in 11 small molecules, the gradients at In, Ga and Zn were on average 10 to 12% too small with the usual potentials, and 2 to 4% with semicore ones, which free the next s and p shells. With either they were about 4% too small at O, and 3% too large at H. In four cells of amorphous InGaZnO₄, semicore potentials raised In's by 10%, Ga's by 9% and Zn's by 4%. No value here is corrected for that. In five defects' cells with the usual potentials, a cutoff of 600 eV or four k-points moved an element's in r²SCAN by under 1% on average. No larger cell was tried, and no second code has repeated a film.", "lab_check": "Against seven measured couplings of Zn, Ga and O in crystalline oxides and hydroxides, r²SCAN's median miss was 20%, which misses our bar of 15%, LAK's 20% and HSE06's 18%. r²SCAN's were 20 to 26% too small at three Ga, 43% at the one Zn, and up to 17% too large at three O. With semicore potentials, which we tried afterwards, its median miss was 18%. We found none at In or H, or in a film.", "series": "Quadrupole couplings: oxygen vacancies in amorphous In–Ga–Zn oxide (In:Ga:Zn = 2:1:2)", "cell": {"name": "cell 6, site 78", "atoms_with_no_defect": "In28 Ga14 Zn28 O91", "side_Å": 12.82, "film's_density_g/cm³": 6.03}, "charge": "+2", "metals_about_the_vacant_site_in_the_perfect_film": "In3Zn", "atoms_within_4_Å_of_the_defect_or_described_below,_by_their_numbers_in_this_cell,_xyz_in_Å": "the vacant site: 0.00 0.00 0.00; O 151: 0.97 -0.29 -1.59; Zn 68: -0.77 0.28 -1.82; O 83: -0.05 -1.67 1.47; In 5: 1.47 -1.69 -0.21; In 10: -0.18 2.32 1.19; Zn 69: 1.06 -0.30 2.52; O 140: -2.56 0.09 -1.39; O 128: -0.33 1.00 2.77; O 70: 2.54 -0.91 1.47; O 104: 0.55 3.00 -0.59; In 20: -2.16 -1.82 1.54; O 141: 2.12 2.22 1.39; O 71: -2.13 -2.73 -0.38; O 134: -2.23 2.65 0.75; O 84: -0.55 1.90 -2.95; Ga 40: 2.44 2.53 -0.56; Zn 59: -3.38 1.24 0.10; Zn 47: 1.75 0.73 -3.10; O 92: -3.37 -0.15 1.50; O 121: 0.76 -3.62 -0.55; O 115: 3.72 1.19 -0.51", "nuclei": [{"nucleus": "¹⁷O of atom 115", "is": "the most changed O within 4 Å", "neighbours_(and_how_many_O_each_metal_has)": "Ga at 1.86 Å (5 O), Zn at 1.89 Å (5 O), Zn at 1.90 Å (4 O)", "from_the_defect_Å": 3.94, "in_the_perfect_film": "Ga at 1.91 Å (5 O), Zn at 1.93 Å (4 O), Zn at 1.97 Å (5 O)", "moved_from_there_Å": 0.59, "in_the_perfect_film_in_r²SCAN": {"C_Q_MHz": -1.88, "η": 0.41}, "C_Q_MHz": {"r²SCAN": 4.45, "LAK": 4.12, "HSE06": 4.68}, "η": {"r²SCAN": 0.33, "LAK": 0.37, "HSE06": 0.32}}, {"nucleus": "⁶⁷Zn of atom 68", "is": "the most changed metal within 4 Å", "neighbours": "O at 1.85, 1.86 and 1.99 Å; nearest metal Zn at 2.86 Å", "from_the_defect_Å": 1.99, "in_the_perfect_film": "O at 1.98, 1.98, 1.99 and 2.11 Å; nearest metal Zn at 2.89 Å", "moved_from_there_Å": 0.17, "in_the_perfect_film_in_r²SCAN": {"C_Q_MHz": 26.1, "η": 0.11}, "C_Q_MHz": {"r²SCAN": 52.2, "LAK": 52.8, "HSE06": 53.2}, "η": {"r²SCAN": 0.6, "LAK": 0.57, "HSE06": 0.66}}], "other_atoms_within_4_Å": {"columns": "the atom (and its neighbours), its distance from the defect in Å, C_Q in MHz in the perfect film in r²SCAN, the same here in r²SCAN, LAK and HSE06, and η here in r²SCAN", "rows": ["O 151 (InZn2, was InZn3) 1.89 3.26 4.98 4.51 5.24 0.58", "O 83 (In2Zn2) 2.22 -2.80 -2.34 -2.15 -2.57 0.63", "In 5 (5 O) 2.25 196 215 213 227 0.40", "In 10 (5 O, was 6 O) 2.61 -310 -251 -249 -265 0.89", "Zn 69 (4 O) 2.75 -25.7 -26.5 -26.8 -27.6 0.80", "O 140 (GaZn3) 2.92 -2.02 2.20 2.10 2.27 0.52", "O 128 (In2Zn) 2.96 2.85 3.79 3.50 4.01 0.03", "O 70 (In2Zn2) 3.07 2.31 2.09 1.96 2.24 0.25", "O 104 (InGa2) 3.11 4.08 4.69 4.35 4.91 0.59", "In 20 (5 O, was 4 O) 3.21 235 -202 -199 -215 0.83", "O 141 (In2GaZn) 3.37 -3.58 -3.47 -3.30 -3.65 0.96", "O 71 (InGaZn) 3.49 5.14 4.82 4.45 5.07 0.55", "O 134 (In2Zn) 3.54 4.50 4.61 4.31 4.85 0.16", "O 84 (InGaZn) 3.55 4.74 4.28 4.08 4.44 0.45", "Ga 40 (5 O) 3.56 12.0 -15.2 -15.3 -16.0 0.89", "Zn 59 (4 O) 3.61 -18.6 -15.8 -16.0 -16.6 0.41", "Zn 47 (4 O) 3.63 -18.7 20.9 21.2 -21.3 0.99", "O 92 (In2Zn) 3.69 -4.37 -3.85 -3.64 -4.10 0.96", "O 121 (In2Ga) 3.74 4.56 4.17 3.83 4.37 0.43"]}, "run_times": ["r²SCAN ground state, with core levels and field gradients, in VASP, 2 runs (160 to 161 atoms): 481 to 590 s each on 16 vCPUs (AMD EPYC, Intel Xeon).", "LAK ground state, with core levels and field gradients, in VASP (160 atoms): 460 s on 16 vCPUs (AMD EPYC).", "HSE06 ground state, with core levels and field gradients, in VASP (160 atoms): 3,843 s on 16 vCPUs (AMD EPYC)."]}